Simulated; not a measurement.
{"formula": "Ba2TeSe", "space_group": "R3m", "property": "effective masses", "method": {"name": "r²SCAN+rVV10 without spin–orbit coupling or phonons, as the bare bands' conductivity masses, averaged over each edge's carriers at 300 K", "program": "The DFT code and BoltzTraP2 26.3.1", "known_error": "In our tests against HSE06 with spin–orbit coupling, r²SCAN's mean masses were 8% off for the electrons of 12 semiconductors and 13% off for the holes of nine, which were mostly too light."}, "notes": ["A carrier's mass is the harmonic mean over directions.", "The distance to the next band is the least at one k-point, among the states within 0.1 eV of the edge.", "Spin–orbit coupling on its heavy atoms can change the masses markedly.", "Coordinates of k are in the reciprocal axes of the conventional cell.", "The remaining notes are on the crystal's structure and ground state.", "The gap in r²SCAN+rVV10 is typically 20 to 30% too narrow, by our tests.", "With spin–orbit coupling a gap in r²SCAN+rVV10 is usually too narrow, so it needn't be nearer the real one than the gap without."], "caution": "The crystal's structure or ground state is in some doubt; see the notes after the results.", "structure": {"cell": {"a": 4.686, "c": 24.909}, "sites": [["Ba", "3a", 0, 0, 0], ["Ba", "3a", 0, 0, 0.1599], ["Te", "3a", 0, 0, 0.5794], ["Se", "3a", 0, 0, 0.7478]], "relaxed_in": "r²SCAN+rVV10", "starting_structure": "a calculated one from the Alexandria database"}, "values": {"electron_mass_mₑ": 0.52, "electron_masses_by_direction_mₑ": {"in the ab plane": 0.48, "along c": 0.63}, "electron_density_of_states_mass_mₑ": 1.2, "effective_density_of_conduction_states_at_300_K_per_cm3": 3.3e+19, "conduction_bottom_at": "zone-boundary point k = (0, 0.5, 1)", "distance_to_the_next_conduction_band_eV": 1.59, "hole_mass_mₑ": 0.66, "hole_masses_by_direction_mₑ": {"in the ab plane": 1.6, "along c": 0.3}, "hole_density_of_states_mass_mₑ": 0.93, "effective_density_of_valence_states_at_300_K_per_cm3": 2.2e+19, "valence_top_at": "Γ", "distance_to_the_next_valence_band_eV": 0.0}, "ground_state": {"method": "r²SCAN+rVV10", "program": "dft", "energy_above_hull_meV_per_atom": 102, "magnetic_order": "none"}, "notes_on_the_results": {"notes": ["The remaining notes are on the crystal's structure and ground state.", "Another structure of this formula, one from Alexandria in space group R-3m, lies 90 meV per atom below the crystal."]}, "run_times": {"this_property": ["r²SCAN+rVV10 single point with band energies, 3 runs (4 atoms, 64 k-points): from 11 s (bands at 48 k-points) to 51 s (bands at 173 k-points) on 4 vCPUs (Intel Xeon), summing to 1.8 min.", "r²SCAN+rVV10 single point with band energies, 3 runs (4 atoms, 64 k-points): from 12 s (bands at 254 k-points) to 27 s (bands at 320 k-points) on 16 vCPUs (Intel Xeon), summing to 56 s.", "BoltzTraP2, band interpolation and Boltzmann transport (4 atoms, 4 bands, 620 irreducible k-points): 28 s on 4 vCPUs (AMD EPYC).", "Together these used 24 vCPU-minutes."]}}